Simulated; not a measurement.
{"property": "XPS core-level shifts at a defect", "host": "silicon", "formula": "Si", "space_group": "Fd-3m", "defect": "N on a site of Si next to Se on a site of Si", "symbol": "N_Si–Se_Si(+1)", "charge": 1, "series": ["Core-level shifts of N in silicon", "Core-level shifts of Se in silicon", "Core-level shifts of the host's atoms around a guest on a site of Si next to Se on a site of Si in silicon"], "method": "Every value is calculated by DFT, and not measured, in the plane-wave PAW program VASP 6.6.1. The cell has 216 sites, on a lattice from r²SCAN in our DFT code, with one mean-value k-point, a cutoff of 410 eV and the PAW files N, Se_GW and Si_GW. The start is the lowest state of this charge in an earlier search of many sites, shapes and spins, in r²SCAN and HSE06. Its relaxation is in the meta-GGA r²SCAN, as a closed shell. That state's bonds, charges and core levels are used to choose at most three atoms, within 5.5 Å of the defect. On that structure, r²SCAN, the screened hybrid HSE06 and the GGA PBEsol give each one's binding energy as the difference of two total energies (ΔSCF), without and with a whole core hole. Its electron leaves the cell, the valence electrons relax, and the atoms and the other core electrons are held. The hole has no spin, and there is no spin–orbit coupling. Such an energy holds a constant of the PAW file, so only its shift is given, from a reference in the same supercell. Our own code aligns each cell with the perfect one by its far atoms' core levels, and takes out the potential of a charged defect's images, as Kumagai and Oba's point charges (Phys. Rev. B 89, 195205) in the crystal's calculated static permittivity. The warm-ups start from neutral atoms' density, which in a charged cell draws a harmless warning from VASP's mixer (BRMIX).", "definitions": "A positive shift is to a higher binding energy. It's that between two peaks of one sample, with one Fermi level, in the limit of few defects. A defect that moves the Fermi level also moves all the peaks together, which isn't counted. A charged defect's own potential is counted, with no screening by free carriers or by a nearby defect of the other sign. The initial-state part is from the Kohn–Sham core level in the ground state, and the screening part is the rest, which is negative where the electrons screen the hole better than at the reference. The final state is the one that an SCF with a closed shell reached, and there are no satellites, widths or intensities. Few atoms lie beside a dilute defect, so a shift doesn't show that its peak could be seen. A small v is a vacancy.", "lab_check": "This method missed its lab check, whose mark was a mean miss of 25%. On 36 shifts of a host's atom with one or two known bonds changed, r²SCAN's mean miss was 0.63 eV, or 56% of the measured shifts' mean size (59% in HSE06 and 52% in PBEsol). Of the 34 that were measured at 0.3 eV or more, it gave 33 the right sign and 1 almost no shift, but it gave the smaller shift of Si–H in silicon the wrong sign. All are lines of O, C, Si, Ge or As, so no metal's line was checked, and none was measured at a lone defect in a bulk crystal. They are of the same bond at a surface, at an interface or in a film, where its strain, screening and charge differ. Our shift was too large in 13 of the 14 where our defect was charged (mostly O–H), and too small in 15 of the 22 where it was neutral. On 6 shifts between two forms of a guest, mostly in heavily doped or implanted samples, r²SCAN's mean miss was 2.55 eV (89%), with every sign right. Most of that miss is from two shifts in SiO₂ between forms of opposite charge, which it made about 2.5 times too large.", "known_error": "In our tests in r²SCAN, a cell about twice as large moved 35 shifts at 16 charged defects by a mean 0.02 eV (1.5% of their mean size) and at most 0.08, and 12 shifts at 6 neutral ones by a mean 0.04 eV (6%) and at most 0.15, at a deep defect in silicon. A cutoff of 600 eV with harder PAW files for the light elements moved 20 shifts by a mean 0.01 eV (0.7%). Like atoms' core levels in the perfect cells differ by up to 0.04 eV, and mostly by under 0.01, so a shift of under 0.1 eV means little. Searching 61 defects again, with three times the random moves, found a lower state at 7 of their 183 stable charges (4%).", "notes": ["With one k-point, atoms that should be alike beside a deep defect in silicon can differ in their places and shifts, and the most shifted of them is the one given. ", "In our tests on a few gas molecules, the frozen core of this PAW file for Si made Si 2p shifts about 10% larger than all-electron ΔSCF's in PySCF with bonds to F or Cl, and about 20% with bonds to O."], "lines": [{"line": "N 1s", "atom": "N1", "which": "the defect's own N", "neighbours_in_r²SCAN": "3 Si at 1.83 to 1.84 Å", "against": "the line of N_Si(-1) in the same crystal", "shift_eV": {"r²SCAN": 0.78, "HSE06": 0.79, "PBEsol": 0.73}, "agreement_between_methods": "The three methods agree on the sign. They span 0.06 eV, or 8% of their mean size.", "parts_in_r²SCAN_eV": {"initial_state": 0.63, "screening": 0.15}, "alignment_and_images_included_in_r²SCAN_eV": 0.42, "reference_sites_in_r²SCAN": [{"neighbours": "3 Si at 1.83 Å"}]}, {"line": "Se 3d", "atom": "Se2", "which": "the defect's own Se", "neighbours_in_r²SCAN": "3 Si at 2.42 Å", "against": "the line of Se_Si(0) in the same crystal", "note": "With the hole in the reference the far atoms feel only part of the charge that they do of a hole in the perfect crystal (64% in r²SCAN, 73% in HSE06 and 61% in PBEsol). So some charge may have fallen towards that hole, or another final state may lie close by, and this shift is less sure.", "shift_eV": {"r²SCAN": 0.4, "HSE06": 0.44, "PBEsol": 0.34}, "agreement_between_methods": "The three methods agree on the sign. They span 0.10 eV, or 25% of their mean size.", "parts_in_r²SCAN_eV": {"initial_state": 0.09, "screening": 0.31}, "alignment_and_images_included_in_r²SCAN_eV": 0.16, "reference_sites_in_r²SCAN": [{"neighbours": "4 Si at 2.51 to 2.56 Å"}]}, {"line": "Si 2p", "atom": "Si3", "which": "the Si whose bonds the defect changes most, or one of several such, which is on or near a site of its own, 1.8 Å from the nearest part of the defect", "neighbours_in_r²SCAN": "1 N at 1.83 Å and 3 Si at 2.35 to 2.43 Å", "against": "the line of Si in the perfect crystal", "shift_eV": {"r²SCAN": 1.17, "HSE06": 1.19, "PBEsol": 1.07}, "agreement_between_methods": "The three methods agree on the sign. They span 0.12 eV, or 10% of their mean size.", "parts_in_r²SCAN_eV": {"initial_state": 1.07, "screening": 0.1}, "alignment_and_images_included_in_r²SCAN_eV": 0.18, "reference_sites_in_r²SCAN": [{"neighbours": "4 Si at 2.36 Å"}]}], "structure_in_r²SCAN": {"shape": "One N lies 0.68 Å from a 4-fold site of Si, with 3 Si at 1.83 to 1.84 Å. One Se lies on a 4-fold site of Si, with 3 Si at 2.42 Å. Those two atoms are 3.16 Å apart.", "largest_force_eV_per_Å": 0.02, "triplet_above_the_closed_shell_at_this_structure_and_k_point_eV": 0.97, "nearest_and_most_shifted_atoms": {"columns": "atom, x, y and z (Å from the defect's middle), and initial-state shift (eV; N 1s, Se 3d and Si 2p) from its own site in the perfect crystal, or for one of the defect's own atoms from its reference", "rows": ["N1 -0.911 -0.910 -0.912 +0.63", "Se2 0.911 0.911 0.912 +0.09", "Si3 0.470 -1.764 -1.762 +1.07", "Si4 -1.764 0.470 -1.762 +1.07", "Si5 -1.763 -1.763 0.473 +1.07", "Si6 -0.488 2.305 2.308 +1.00", "Si7 2.305 -0.488 2.308 +1.00", "Si8 2.306 2.306 -0.490 +1.00", "Si9 -3.257 -0.571 -3.256 +0.06", "Si10 -0.571 -3.257 -3.256 +0.06", "Si11 -3.256 -3.256 -0.569 +0.06", "Si12 -3.124 2.050 -0.517 +0.38", "Si13 2.050 -3.124 -0.517 +0.38", "Si14 -0.520 2.052 -3.126 +0.37", "Si15 2.052 -0.520 -3.126 +0.37", "Si16 -3.126 -0.518 2.051 +0.38"]}, "references": {"N_Si(-1)": "One N lies 0.76 Å from a 4-fold site of Si, with 3 Si at 1.83 Å.", "Se_Si(0)": "One Se lies on a 4-fold site of Si, with 4 Si at 2.51 to 2.56 Å."}, "primitive_cell_Å": ["0.0000 2.7221 -2.7221", "-2.7221 -2.7221 0.0000", "0.0000 2.7221 2.7221"], "supercell_matrix": [[-3, -6, -3], [-3, 0, 3], [-3, 0, -3]], "nearest_image_Å": 16.3}, "run_times": ["r²SCAN relaxation in VASP, with core levels and a triplet's single point, 3 runs (216 atoms): 861 to 1,553 s each on 16 vCPUs (AMD EPYC).", "r²SCAN relaxation of the perfect cell in VASP, with core levels and Bader charges (216 atoms): 645 s on 16 vCPUs (AMD EPYC).", "r²SCAN single point in VASP, and its Bader charges in critic2 (216 atoms): 600 s on 16 vCPUs (AMD EPYC).", "r²SCAN single points without a core hole and with each, in VASP, from a semilocal warm-up, 4 runs (216 atoms): 972 to 2,267 s each on 16 vCPUs (AMD EPYC).", "HSE06 single point without a core hole, in VASP, from a semilocal warm-up, 4 runs (216 atoms): 1,367 to 2,082 s each on 16 vCPUs (AMD EPYC).", "HSE06 single point with a core hole, in VASP, from a semilocal warm-up, 6 runs (216 atoms): 1,379 to 2,882 s each on 16 vCPUs (AMD EPYC, Intel Xeon).", "PBEsol single points without a core hole and with each, in VASP, from a semilocal warm-up, 4 runs (216 atoms): 415 to 1,601 s each on 16 vCPUs (AMD EPYC).", "PBEsol single point without a core hole, in VASP, from a semilocal warm-up (216 atoms): 205 s on 16 vCPUs (AMD EPYC)."]}